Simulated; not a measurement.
{"property": "capture of carriers at a defect's level", "host": "4H-SiC", "formula": "SiC", "space_group": "P6_3mc", "defect": "O on a site of C next to an interstitial F", "symbol": "O_C–F_i", "level": "(+1/0)", "lies_on": "the quasi-cubic site of C", "series": ["Capture at the levels of O_C–F_i in 4H-SiC", "Capture at the (+1/0) level of O_C in 4H-SiC, alone and with a neighbouring defect", "Capture at the (+1/0) level of F_i in 4H-SiC, alone and with a neighbouring defect"], "method": "Every value is calculated by DFT, and not measured, in our plane-wave PAW DFT code. Each is under its method's name: the screened hybrid HSE06; DD-r²SCAN, which is r²SCAN with a share of 1/ε∞ = 0.151 of unscreened exact exchange; the middle-range hybrid HISS; or plain r²SCAN, whose gap is too narrow. The cell has 160 sites, on r²SCAN's lattice, with a shifted 2×2×2 k-mesh and smooth cutoffs centred on 510 eV (HSE06 and HISS) and 570 eV (DD-r²SCAN and r²SCAN). Each charge's start came from a search of many sites, shapes and spins in r²SCAN and HSE06, on an earlier build. HSE06 relaxed those starts. To find two states that a downhill path joins, one charge's structure is then given the other charge and relaxed. Each method relaxed both states at those spins, and followed each along the line through the minima, with closed shells kept unpolarised. Lower electronic states were searched for at both minima's structures, and not at the other points. The points take a looser SCF tolerance than the default, which moved a test's energy by under 0.2 meV. Where the carrier leaves its orbital on the defect, the difference of the two curves is extended as a straight line. Levels have Kumagai and Oba's correction (Phys. Rev. B 89, 195205), and count from that method's own band edges. The ions beyond the cell are added, as a second vibration that a point charge displaces, to the relaxation energies, Huang–Rhys factors, light, barriers and cross-sections. Cross-sections follow Alkauskas, Yan and Van de Walle (Phys. Rev. B 90, 075202), on each method's anharmonic curves. All take HSE06's electron–phonon coupling with the bands within 26 meV of the edge, uncorrected for the cell's charge, and a point charge's Sommerfeld factor at HSE06's harmonic mean mass. That analysis is by our own code. There is no spin–orbit coupling, dispersion term, vibrational entropy or narrowing of the gap by vibrations.", "lab_check": {"result": "This kind missed most of the marks that were set before it was compared with measurements. Only its levels passed. The figures are HSE06's, mostly for Si, Ge and GaN, and no gate oxide or silicon nitride was checked.", "levels": "Passed in HSE06 and DD-r²SCAN, and missed in the other two. 55 of 57 were found, and missed by 0.13 eV on average (10% of the gap), and by up to 0.67. DD-r²SCAN's missed by 0.13, HISS's by 0.18 and r²SCAN's by 0.28. Differences within a host missed by 0.14 eV, which is 90% of their mean size, though those over 0.2 eV had the right sign in 93% of pairs. The only three in oxides (Ga₂O₃ and ZnO) were all about 0.4 eV too shallow (34 to 71% of their depth). HSE06's gaps of GaN and AlN are 8% too narrow, and the other hybrids' 5 to 16% too wide. Oxides' gaps may be further off.", "relaxation_energies": "Missed. 20 were too large by 0.17 eV on average (53% of the measured mean), as an offset and not a factor, and the other hybrids' were larger still. In GaN about 0.07 eV of that comes from how the measured ones are defined. Changes within a host were good to 28%, and those over 0.1 eV had the right sign in 96% of pairs. Ten phonon energies were 37% too low, largely as they leave out the ions beyond the cell.", "light": "Missed. All 16 energies were too low, by 0.45 eV on average (17%; DD-r²SCAN's missed by 12% and HISS's by 11%) and by up to 1.3 in ZnO, though changes over 0.2 eV within a host all had the right sign. Ten widths in GaN were within 11% on average, but their order was unreliable.", "cross_sections": "Missed badly. 30 of 44 got a value. The 16 that release under three times their relaxation energy were off by a median factor of 10, and by up to 10⁵. The other 14 were off by a median factor of about 6,000, and by up to 10¹⁰ or more, nearly all too low, as were all 7 at attractive centres.", "barriers": "Missed. The cross-sections' own had a value for only 11, which missed by 0.02 eV on average, or as much as their size. Of the 16 classical barriers on the curves, 8 were under 0.1 eV, and the rest were 0.12 to 2.3 eV. So a high barrier or a small cross-section here doesn't show that the real capture is slow."}, "known_error": "A random sample, of 69 levels of 25 defects, was repeated in HSE06 in a cell about twice as large, at one k-point. In gaps over 2 eV the levels moved by 0.3% of the gap on average, the relaxation energies by 1.5% of their mean and the barriers by 5% of theirs. In narrower gaps those were 1.3%, 7% and 27%, the last mostly in a few cases. Cross-sections typically moved under twofold, but at worst by over 10⁵ (in Ge). By the later, fuller set of those repeats, about one in nine distances between the minima, and one in seven Huang–Rhys factors, moved by 10% or more. Searching 26 crossings in all coordinates changed their barriers by about 20% of their mean, and lowered 5 by over 0.1 eV. In a small cell, VASP's HSE06 repeated 172 sums of the two relaxation energies to 0.3% of their mean in the wider gaps, and to 0.5% in the narrower. In one more it ended in another electronic state, and was 55% higher. A barrier that rests on an extended curve is rough. Searching 61 defects again, with three times the random moves, found a lower state at 7 of their 183 stable charges (4%).", "definitions": "Q is the mass-weighted distance along the straight line from the higher charge's minimum (x = 0) to the lower's (x = 1). A charge's relaxation energy is its energy at the other's structure above its own minimum. Its phonon energy is from the cell's curvature along Q about that minimum, and its Huang–Rhys factor counts the phonons in its relaxation. A barrier on the curves is the least classical energy at which the two states meet, with the carrier at its band's edge. Tunnelling or a crossing off the line can make a real activation energy far lower, and a repulsive centre's field adds to it. Marcus's is (released − λ)²/4λ, for the mean relaxation energy λ, where the two are within twofold. A capture is inverted if it releases more than the final charge's relaxation energy. Light's energies are vertical ones, between the level and that band's edge. They're given where they lie in the gap and both charges keep the carrier on the defect, and don't show that it glows. A width is at half height, for a Gaussian. It takes one vibration along the line for all those in the cell, and so is narrower than they would give wherever soft and stiff ones both take part. A cross-section is for direct capture by many phonons alone, into one final structure, and is the coefficient over √(3kT/m), with the density-of-states mass. It leaves out capture through excited or hydrogen-like states, other vibrations, Auger capture and light, so a real one can be far larger. The carrier is taken to be in its band, though many oxides trap holes by themselves. A host's atom between the sites, with an empty site beside it, has sometimes just swung aside by about 1 Å, with its bonds whole. A small v is a vacancy.", "band_gap_eV": {"HSE06": 3.14, "DD-r²SCAN": 3.5, "HISS": 3.68, "r²SCAN": 2.61}, "level_above_valence_band_eV": {"HSE06": 2.88, "DD-r²SCAN": 3.02, "HISS": 3.32, "r²SCAN": 2.4}, "distance_between_the_minima_u½Å": {"HSE06": 1.12, "DD-r²SCAN": 1.47, "HISS": 1.52, "r²SCAN": 1.12}, "longest_move_of_an_atom_Å": {"HSE06": 0.17, "DD-r²SCAN": 0.24, "HISS": 0.25, "r²SCAN": 0.18}, "part_of_each_relaxation_energy_from_ions_beyond_the_cell_eV": 0.09, "states": [{"charge": 1, "net_spin_μB": 0, "structure_in_HSE06": "One F lies between the sites, with 2 Si at 1.74 to 1.76 Å and 1 O at 2.07 Å. One O lies 0.87 Å from a 4-fold site of C, with 2 Si at 1.64 Å and 1 F at 2.07 Å. Those two atoms are 2.07 Å apart.", "relaxation_energy_eV": {"HSE06": 0.47, "DD-r²SCAN": 0.73, "HISS": 0.78, "r²SCAN": 0.49}, "phonon_energy_meV": {"HSE06": 57, "DD-r²SCAN": 58, "HISS": 59, "r²SCAN": 57}, "Huang_Rhys_factor": {"HSE06": 7.5, "DD-r²SCAN": 12.0, "HISS": 12.0, "r²SCAN": 7.7}}, {"charge": 0, "net_spin_μB": 1, "structure_in_HSE06": "One F lies between the sites, with 2 Si at 1.67 to 1.97 Å and 1 O at 2.08 Å. One O lies 0.88 Å from a 4-fold site of C, with 2 Si at 1.63 Å and 1 F at 2.08 Å. Those two atoms are 2.08 Å apart.", "relaxation_is_a_rough_one_from_an_extended_curve_in": "r²SCAN", "relaxation_energy_eV": {"HSE06": 0.2, "DD-r²SCAN": 0.29, "HISS": 0.29, "r²SCAN": 0.21}, "phonon_energy_meV": {"HSE06": 30, "DD-r²SCAN": 35, "HISS": 37, "r²SCAN": 30}, "Huang_Rhys_factor": {"HSE06": 4.5, "DD-r²SCAN": 6.4, "HISS": 6.3, "r²SCAN": 4.8}}], "electron_capture": {"reaction": "O_C–F_i(+1) + e⁻ → O_C–F_i(0)", "centre": "attractive", "energy_released_eV": {"HSE06": 0.26, "DD-r²SCAN": 0.49, "HISS": 0.36, "r²SCAN": 0.2}, "barrier_rests_on_an_extended_curve_in": "HSE06, DD-r²SCAN, HISS and r²SCAN", "barrier_on_the_curves_eV": {"HSE06": 0.01, "DD-r²SCAN": 0.08, "HISS": 0.01, "r²SCAN": 0.0}, "emitted_light_eV": {"HSE06": 0.06, "DD-r²SCAN": 0.2, "HISS": 0.07}, "absorbed_light_that_frees_the_carrier_eV": {"HSE06": 0.73, "DD-r²SCAN": 1.21, "HISS": 1.14, "r²SCAN": 0.69}, "doubts_on_the_cross_section": "A value over 1.2e-13 cm² passes what s-wave scattering allows at 300 K, so it only shows that the capture is very fast.", "direct_multiphonon_cross_section_at_300_K_cm²": {"HSE06": 8.9e-13, "DD-r²SCAN": 5.4e-13, "HISS": 1.5e-12, "r²SCAN": 1e-12}, "its_range_among_the_hybrids_in_decades": 0.4, "in_HSE06": {"coupling_eV_per_u½Å": 0.18, "coupling_taken_at": "O_C–F_i(0)", "Sommerfeld_factor_at_300_K": 9.5, "coefficient_at_300_K_cm³_per_s": 1.7e-05, "cross_section_cm²": {"150 K": 1.8e-12, "450 K": 5.9e-13}, "its_activation_energy_near_300_K_eV": -0.03}}, "hole_capture": {"reaction": "O_C–F_i(0) + h⁺ → O_C–F_i(+1)", "centre": "neutral", "energy_released_eV": {"HSE06": 2.88, "DD-r²SCAN": 3.02, "HISS": 3.32, "r²SCAN": 2.4}, "barrier_rests_on_an_extended_curve_in": "HSE06", "barrier_on_the_curves_eV": {"HSE06": "over 2.5", "DD-r²SCAN": "over 2.5", "HISS": "over 2.5"}, "emitted_light_eV": {"HSE06": 2.41, "DD-r²SCAN": 2.29, "HISS": 2.54, "r²SCAN": 1.92}, "its_width_at_0_K_eV": {"HSE06": 0.46, "DD-r²SCAN": 0.51, "HISS": 0.52, "r²SCAN": 0.47}, "absorbed_light_that_frees_the_carrier_eV": {"HSE06": 3.08, "DD-r²SCAN": 3.31, "HISS": 3.61}, "doubts_on_the_cross_section": "In HSE06 the capture releases over three times its relaxation energy, where one vibration gives far too little, and other routes usually take over.", "direct_multiphonon_cross_section_at_300_K_cm²": {"HSE06": "under 1e-24", "DD-r²SCAN": "under 1e-24", "HISS": "under 1e-24", "r²SCAN": "under 1e-24"}, "in_HSE06": {"coupling_eV_per_u½Å": 0.007, "coupling_taken_at": "O_C–F_i(+1)", "Sommerfeld_factor_at_300_K": 1.0}}, "agreement_between_methods": {"the_level_lies": {"in the gap's upper half": "HSE06, DD-r²SCAN, HISS and r²SCAN"}, "the_lower_barrier_on_the_curves_is": {"the electron's": "HSE06, DD-r²SCAN, HISS and r²SCAN"}, "the_electron's_capture_is": {"inverted": "HSE06, DD-r²SCAN and HISS", "not inverted": "r²SCAN"}, "the_hole's_capture_is": {"inverted": "HSE06, DD-r²SCAN, HISS and r²SCAN"}, "range_of_λ_among_the_hybrids_as_percent_of_its_mean": 43}, "atoms_in_HSE06": {"orbital_that_takes_the_carrier": "By Löwdin's projections at x = 0.5 and one k-point, which can make like atoms differ, it has 27% on Si3 (mostly p), and 19% on the half of the atoms that is furthest from the defect.", "bonds_and_near_distances_that_change_most_Å_from_+1_to_0": ["Si3–F1 1.742 → 1.966", "Si4–F1 1.756 → 1.670", "Si7–C4 1.856 → 1.880", "Si8–C5 1.864 → 1.888", "Si6–C2 1.887 → 1.865", "Si5–C1 1.887 → 1.865"], "columns": "atom | place at x = 0, in Å from the defect's middle | move to x = 1, in Å | moments at x = 0 and 1, in μB | Bader charges likewise", "nearest_atoms": ["F1 | 0.72 -0.41 -0.62 | -0.03 0.01 -0.05 | 0.00 0.02 | -0.97 -0.96", "O1 | -0.72 0.41 0.62 | -0.01 0.01 0.00 | 0.00 0.01 | -1.70 -1.70", "Si1 | -1.83 -0.78 0.84 | 0.01 0.00 0.00 | 0.00 0.01 | 2.98 2.98", "Si2 | -0.24 1.95 0.84 | 0.01 -0.01 0.00 | 0.00 0.01 | 2.98 2.98", "Si3 | 1.68 -0.97 0.72 | 0.13 -0.07 0.09 | 0.00 0.24 | 2.92 2.62", "Si4 | -0.03 0.01 -2.15 | 0.01 -0.01 0.03 | 0.00 0.02 | 2.94 2.96", "C1 | 3.06 0.06 0.09 | -0.01 0.03 -0.02 | 0.00 0.03 | -2.86 -2.91", "C2 | 1.47 -2.67 0.08 | -0.03 -0.01 -0.02 | 0.00 0.03 | -2.86 -2.92", "C3 | 1.41 -0.81 2.56 | 0.01 -0.01 0.05 | 0.00 0.02 | -2.83 -2.86", "Si5 | 2.96 1.83 0.73 | -0.01 0.00 -0.01 | 0.00 0.02 | 2.85 2.85", "Si6 | -0.12 -3.47 0.73 | 0.00 0.01 -0.01 | 0.00 0.02 | 2.85 2.85", "Si7 | 3.00 -3.53 0.73 | -0.01 0.04 0.00 | 0.00 0.06 | 2.87 2.85", "Si8 | 4.57 -0.84 0.73 | -0.04 -0.01 0.00 | 0.00 0.06 | 2.87 2.85", "C4 | 2.96 -5.27 0.09 | 0.00 0.01 0.00 | 0.00 0.01 | -2.88 -2.88", "C5 | 6.08 0.07 0.09 | -0.01 0.00 0.01 | 0.00 0.01 | -2.87 -2.87"]}, "curves_in_HSE06": {"columns": "x | Q in u½Å | the cell's energy in eV above its own minimum, of O_C–F_i(+1) | of O_C–F_i(0). Brackets mark a point that the curve leaves out, as one charge's electrons are changing their state there or before it, and a dash one that wasn't obtained.", "points": ["-1.69 | -1.90 | 2.672 | (2.901)", "-1.36 | -1.52 | 1.462 | (1.692)", "-0.98 | -1.10 | 0.659 | (0.884)", "-0.57 | -0.64 | 0.187 | (0.394)", "0.00 | 0.00 | 0.000 | 0.111", "0.25 | 0.28 | 0.028 | 0.059", "0.50 | 0.56 | 0.106 | 0.027", "0.75 | 0.84 | 0.226 | 0.007", "1.00 | 1.12 | 0.383 | 0.000", "2.13 | 2.38 | 1.554 | 0.267", "2.61 | 2.92 | 2.311 | 0.638", "3.21 | 3.60 | 3.541 | 1.433", "3.80 | 4.26 | (5.087) | 2.631"]}, "host_crystal": {"primitive_cell_Å": ["3.0779 0.0000 0.0000", "-1.5390 2.6655 0.0000", "0.0000 0.0000 10.0772"], "supercell_matrix": [[0, 4, 0], [2, -1, -1], [-5, -2, 0]], "nearest_image_Å": 12.3, "means_over_directions_in_r²SCAN": {"optical_permittivity": 6.64, "static_permittivity": 10.0, "mean_longitudinal_optical_phonon_meV": 121}, "masses_of_one_band_and_valley_in_HSE06": {"electron": {"density_of_states": 0.35, "harmonic_mean": 0.34}, "hole": {"density_of_states": 1.6, "harmonic_mean": 0.68}}}, "run_times": ["HSE06 relaxation and search for lower electronic states in our DFT code, 3 runs (161 atoms): 23 to 32 s each on one H100.", "HSE06 in our DFT code: both charges' relaxations, the points of both curves, and the searches for lower electronic states (161 atoms): 214 s on one H100.", "HSE06 relaxation of the perfect supercell, and band edges in the primitive cell, in our DFT code (160 atoms): 17 s on one H200.", "HSE06 electron–phonon couplings with the band edges in our DFT code (161 atoms): 154 s on one H100.", "DD-r²SCAN in our DFT code: both charges' relaxations, the points of both curves, and the searches for lower electronic states (161 atoms): 308 s on one H100.", "DD-r²SCAN relaxation of the perfect supercell, and band edges in the primitive cell, in our DFT code (160 atoms): 17 s on one H200.", "HISS in our DFT code: both charges' relaxations, the points of both curves, and the searches for lower electronic states (161 atoms): 276 s on one H100.", "HISS relaxation of the perfect supercell, and band edges in the primitive cell, in our DFT code (160 atoms): 24 s on one H200.", "r²SCAN in our DFT code: both charges' relaxations, the points of both curves, and the searches for lower electronic states (161 atoms): 1,929 s on 32 vCPUs (AMD EPYC 9755).", "r²SCAN relaxation of the perfect supercell, and band edges in the primitive cell, in our DFT code (160 atoms): 28 s on 32 vCPUs (AMD EPYC)."]}